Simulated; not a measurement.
{"material": "amorphous SiO₂/largely crystalline HfO₂ with an oxide layer of 50% Dy and 50% Gd", "family": "dipole layers between amorphous silica and largely crystalline hafnia", "design": {"dopant": "Dy", "codopant": "Gd", "share": 50}, "added_cations_1e14_per_cm2": {"Dy": 3.63, "Gd": 3.63}, "method": "Learned potentials made this structure. NEP89 quenched the two films, and PET-MAD relaxed them, and then, with every mass set to 25 u, melted the middle of the stack at 5000 K, held it at 3200 K for 4.5 ps, cooled it to 1400 K in 9 ps and then to 100 K, and relaxed it. r²SCAN in VASP at 420 eV (PAW, Γ point, dipole correction) then relaxed it for up to 12 steps, towards 0.12 eV/Å. Atoms tagged 0 stayed where the potentials put them, and those tagged 2 moved as one body. A threshold shift is the vacuum step of a blank, which is the same stack with a layer of HfO₂, less this stack's. The learned potential is poor for open 4f shells, so it melted Y in place of Dy, and only the DFT relaxation tells the two apart. There Dy is trivalent, with its 4f electrons held in the core, so their levels are left out of the gap. The learned potential is poor for open 4f shells, so it melted Y in place of Gd, and only the DFT relaxation tells the two apart. There Gd is trivalent, with its 4f electrons held in the core, so their levels are left out of the gap. Our DFT code has no PAW file of Eu, Gd or Yb with 4f in the core, so VASP calculated these cells. The undoped ones are our DFT code's.", "check_against_measurements": "This method missed its check: for six elements, differences between mean shifts were 0.32 V off, where 0.25 was allowed and predicting no change gives 0.44. That supports a large change's direction, and not its size. The other quantities are unchecked. Measured with Dy alone, in other stacks: about −0.25 V from a 1 nm cap, of which an unknown share reached the interface (Van Elshocht et al., Journal of Vacuum Science and Technology B 27, 209, 2009). Measured with Gd alone, in other stacks: about −0.35 V from a cap of unknown dose, though +0.11 V without the gate's silicon overlayer (Caraveo-Frescas et al., Applied Physics Letters, 2012).", "limits": "There is no silicon channel, gate metal or fixed charge, and the layer was put at the interface by hand. The potentials have no explicit long-range electrostatics. PET-MAD's energies favour large dipoles more than r²SCAN's do, so it probably exaggerates differences between layers. The slab's free faces can set its gap. The melt's height is fixed by an assumed volume for each oxide, which the added thickness mostly repeats.", "note": "This is one small glass. Its step scatters from glass to glass by 0.6 to 1.2 V, depending on the layer, so only the mean of many is a prediction. A state's shares are of its weight inside VASP's PAW spheres, and another division would give other shares.", "caution": "Some of these results are doubtful; see the notes after them.", "zero_of_the_shifts": "The blank only adds HfO₂ to HfO₂, which should shift nothing, yet its vacuum step lies 0.26 ± 0.05 V from that of the stack with no layer, for an unknown cause. So the zero of these shifts is unsure by about that much, and those from the blank were mostly more negative than the measured ones.", "threshold_shift_of_all_cells_V": {"mean": -0.397, "standard_error": 0.07, "cells": 128, "mean_from_the_stack_with_no_layer": -0.133}, "r2SCAN": {"vacuum_step_hafnia_less_silica_eV": -1.649, "slab_gap_eV": 4.143, "highest_filled_state_shares": {"O": 0.95, "Si": 0.01, "Hf": 0.01, "Gd": 0.02, "Dy": 0.01}, "lowest_empty_state_shares": {"O": 0.15, "Si": 0.0, "Hf": 0.85, "Gd": 0.0, "Dy": 0.0}, "threshold_shift_V": -0.35, "largest_force_left_eV_per_angstrom": 0.159, "dopants": {"Dy": {"effective_coordination_number": 5.51, "oxygen_bond_angstrom": 2.27, "share_of_its_oxygens_on_Si": 0.42, "share_of_its_oxygens_on_Hf": 0.53}, "Gd": {"effective_coordination_number": 5.14, "oxygen_bond_angstrom": 2.271, "share_of_its_oxygens_on_Si": 0.35, "share_of_its_oxygens_on_Hf": 0.6}}, "Si_O_Si_bridges": 43, "oxygens_on_one_Si": 11, "O_O_bonds": 0}, "HSE06_on_that_structure": {"slab_gap_eV": 5.251}, "structure_from_the_learned_potentials": {"cell_angstrom": [10.5, 10.5, 29.0], "elements": "O O O O Si O O Si O O O Si O O Si O O Si O O O O O O O O O O Si O Si O Si O O Si O Si O O O O Si O Si O O Si O O Si Si Si O O Si O O O O O Si Si O Si Si O Si Si Si O O O O O O O O O O O Hf Hf O Hf Hf O O O O O O O O O O O O O Hf O Hf O Hf O O O Hf O O O O Hf O O O O O Hf O Hf O Hf Hf Hf Hf Hf Hf Hf Hf O O O Hf Hf O O Hf O O O Hf O Hf O Gd O O O O O O O Dy Dy Dy O Gd O O Gd Gd O Dy", "tags": "10111101010011110011001101001001100010001001010101010111000000010100100111211111222121211122212122222212121112221111221211211111212212222222111211111111111111111111", "positions_angstrom": [[1.787, 2.337, 9.428], [8.316, 8.392, 5.359], [5.308, 5.834, 11.37], [8.43, 8.845, 14.399], [5.139, 1.21, 13.853], [6.112, 1.76, 12.513], [6.318, 6.711, 5.18], [3.22, 3.12, 9.793], [1.421, 1.264, 5.434], [7.652, 10.091, 12.23], [6.534, 1.057, 5.859], [5.37, 5.598, 5.872], [4.547, 8.137, 11.71], [3.24, 3.177, 11.45], [8.816, 9.14, 12.831], [3.671, 1.928, 13.683], [9.181, 1.003, 5.5], [1.27, 0.757, 8.731], [1.848, 3.703, 13.68], [8.525, 1.98, 11.565], [0.269, 9.429, 5.635], [5.67, 9.144, 5.667], [8.834, 7.543, 12.327], [3.709, 7.149, 9.504], [2.613, 5.385, 7.475], [3.738, 4.629, 9.342], [7.86, 4.992, 8.036], [8.038, 2.604, 7.217], [3.971, 6.72, 11.136], [3.978, 0.631, 5.635], [2.709, 4.539, 6.091], [9.346, 6.139, 10.0], [3.948, 9.624, 11.826], [3.137, 3.019, 6.388], [5.168, 0.045, 7.932], [8.206, 8.943, 8.259], [0.909, 10.401, 10.044], [0.126, 0.5, 6.018], [1.202, 4.577, 5.499], [2.591, 0.856, 7.804], [9.987, 4.249, 12.164], [9.595, 8.329, 7.68], [6.825, 8.054, 5.942], [2.626, 6.245, 11.881], [2.78, 1.459, 6.303], [4.492, 2.214, 9.302], [8.992, 4.563, 5.697], [8.851, 3.562, 11.266], [10.44, 6.802, 5.706], [4.122, 10.376, 10.392], [10.389, 5.257, 6.179], [1.072, 10.444, 11.708], [3.793, 6.082, 8.316], [10.267, 9.778, 12.418], [9.33, 3.561, 9.694], [7.226, 1.015, 11.568], [3.939, 5.173, 5.203], [8.042, 10.459, 7.694], [7.034, 8.044, 7.57], [0.086, 0.824, 7.63], [4.993, 6.322, 7.272], [9.786, 8.22, 6.065], [7.77, 4.099, 6.687], [7.978, 8.659, 9.803], [9.235, 4.966, 8.906], [5.094, 0.727, 9.411], [6.305, 4.276, 6.028], [5.329, 0.082, 6.309], [2.474, 2.552, 12.78], [7.97, 1.132, 6.582], [10.423, 5.112, 7.814], [2.334, 9.487, 12.054], [4.612, 0.27, 20.15], [9.84, 3.621, 20.171], [5.716, 7.163, 23.766], [7.439, 8.95, 18.097], [9.91, 1.963, 18.145], [4.604, 3.61, 20.097], [1.792, 3.838, 19.542], [7.165, 3.901, 19.747], [8.478, 1.911, 22.003], [1.758, 8.908, 23.392], [4.345, 0.16, 22.293], [4.934, 1.832, 17.88], [9.592, 3.662, 22.292], [5.823, 5.404, 19.741], [5.757, 5.406, 21.81], [5.207, 7.359, 16.113], [0.517, 6.422, 14.004], [4.632, 7.183, 20.055], [8.158, 7.158, 23.818], [2.906, 0.159, 23.816], [3.229, 5.41, 22.004], [1.924, 0.135, 19.981], [0.465, 7.161, 23.764], [7.447, 1.905, 18.392], [5.716, 3.659, 23.767], [0.508, 8.908, 21.807], [2.906, 3.659, 23.82], [1.758, 5.409, 23.392], [8.157, 0.159, 23.816], [7.01, 8.908, 23.393], [2.24, 9.071, 18.007], [1.758, 1.907, 23.392], [7.164, 5.48, 14.185], [0.506, 5.41, 21.806], [9.946, 8.917, 18.14], [0.866, 8.86, 19.601], [1.826, 6.978, 19.442], [3.229, 1.91, 22.003], [8.48, 8.908, 22.003], [8.478, 5.41, 22.002], [6.064, 5.563, 15.9], [5.888, 2.647, 14.681], [7.143, 6.966, 19.561], [9.855, 7.206, 20.15], [8.157, 3.661, 23.82], [5.756, 1.901, 21.81], [6.026, 8.89, 19.654], [0.506, 1.9, 21.808], [0.594, 5.435, 19.73], [7.136, 0.106, 19.95], [7.009, 1.907, 23.394], [8.612, 0.17, 18.46], [3.348, 0.163, 18.516], [8.704, 7.292, 18.322], [0.804, 1.919, 19.623], [8.643, 3.592, 18.399], [4.343, 3.66, 22.296], [5.966, 1.937, 19.75], [2.906, 7.159, 23.817], [5.757, 8.907, 21.81], [9.91, 0.184, 20.099], [9.595, 0.16, 22.291], [7.009, 5.409, 23.394], [3.229, 8.909, 22.003], [0.466, 3.661, 23.762], [4.344, 7.161, 22.293], [5.716, 0.16, 23.766], [0.465, 0.16, 23.764], [2.545, 5.426, 16.854], [6.496, 1.908, 16.436], [7.318, 3.88, 16.765], [9.595, 7.16, 22.291], [4.743, 10.268, 13.041], [2.441, 5.455, 14.632], [7.862, 0.443, 16.479], [7.496, 4.459, 11.428], [9.678, 5.411, 18.191], [5.07, 5.268, 17.887], [7.917, 6.851, 16.48], [2.228, 1.774, 18.058], [4.851, 9.223, 18.078], [7.391, 6.8, 10.789], [5.831, 4.187, 12.906], [8.945, 6.641, 14.526], [4.604, 5.051, 14.634], [3.341, 3.696, 18.027], [1.395, 1.419, 12.278], [5.508, 0.372, 15.28], [6.665, 9.06, 15.952], [0.412, 6.107, 11.855], [6.567, 0.806, 10.101], [3.564, 7.244, 17.855]]}, "structure_after_r2SCAN": {"cell_angstrom": [10.5, 10.5, 29.0], "elements": "O O O O Si O O Si O O O Si O O Si O O Si O O O O O O O O O O Si O Si O Si O O Si O Si O O O O Si O Si O O Si O O Si Si Si O O Si O O O O O Si Si O Si Si O Si Si Si O O O O O O O O O O O Hf Hf O Hf Hf O O O O O O O O O O O O O Hf O Hf O Hf O O O Hf O O O O Hf O O O O O Hf O Hf O Hf Hf Hf Hf Hf Hf Hf Hf O O O Hf Hf O O Hf O O O Hf O Hf O Gd O O O O O O O Dy Dy Dy O Gd O O Gd Gd O Dy", "tags": "10111101010011110011001101001001100010001001010101010111000000010100100111211111222121211122212122222212121112221111221211211111212212222222111211111111111111111111", "positions_angstrom": [[1.804, 2.372, 9.406], [8.316, 8.392, 5.359], [5.284, 6.006, 11.165], [8.434, 8.984, 14.266], [5.093, 1.404, 13.706], [5.95, 1.836, 12.259], [6.318, 6.711, 5.18], [3.237, 3.167, 9.73], [1.421, 1.264, 5.434], [7.627, 10.22, 12.134], [6.534, 1.057, 5.859], [5.37, 5.598, 5.872], [4.528, 8.287, 11.628], [3.299, 3.277, 11.385], [8.828, 9.301, 12.72], [3.591, 2.051, 13.621], [9.181, 1.003, 5.5], [1.27, 0.757, 8.731], [1.832, 3.966, 13.502], [8.486, 2.105, 11.62], [0.269, 9.429, 5.635], [5.67, 9.144, 5.667], [8.898, 7.72, 12.19], [3.6, 7.234, 9.416], [2.613, 5.385, 7.475], [3.763, 4.688, 9.33], [7.86, 4.992, 8.036], [8.038, 2.604, 7.217], [3.946, 6.893, 11.031], [3.978, 0.631, 5.635], [2.709, 4.539, 6.091], [9.307, 6.194, 9.943], [3.968, 9.775, 11.825], [3.137, 3.019, 6.388], [5.168, 0.045, 7.932], [8.206, 8.943, 8.259], [0.937, 10.429, 10.055], [0.126, 0.5, 6.018], [1.202, 4.577, 5.499], [2.591, 0.856, 7.804], [9.802, 4.476, 12.247], [9.595, 8.329, 7.68], [6.825, 8.054, 5.942], [2.644, 6.408, 11.845], [2.78, 1.459, 6.303], [4.51, 2.297, 9.19], [8.992, 4.563, 5.697], [8.798, 3.676, 11.281], [10.44, 6.802, 5.706], [4.167, 10.555, 10.417], [10.389, 5.257, 6.179], [1.087, 10.609, 11.707], [3.793, 6.082, 8.316], [10.264, 9.983, 12.389], [9.412, 3.608, 9.753], [7.198, 1.139, 11.465], [3.939, 5.173, 5.203], [8.042, 10.459, 7.694], [7.034, 8.044, 7.57], [0.086, 0.824, 7.63], [4.993, 6.322, 7.272], [9.786, 8.22, 6.065], [7.77, 4.099, 6.687], [7.956, 8.712, 9.803], [9.235, 4.966, 8.906], [5.129, 0.822, 9.356], [6.305, 4.276, 6.028], [5.329, 0.082, 6.309], [2.446, 2.74, 12.7], [7.97, 1.132, 6.582], [10.423, 5.112, 7.814], [2.36, 9.69, 12.105], [4.626, 0.686, 19.726], [9.844, 4.06, 19.735], [5.726, 7.597, 23.319], [7.472, 9.34, 17.726], [9.948, 2.384, 17.718], [4.631, 4.052, 19.691], [1.79, 4.237, 19.139], [7.182, 4.34, 19.28], [8.489, 2.346, 21.556], [1.769, 9.343, 22.945], [4.355, 0.594, 21.846], [4.981, 2.259, 17.536], [9.603, 4.096, 21.846], [5.857, 5.828, 19.334], [5.767, 5.84, 21.363], [5.071, 7.667, 15.678], [0.464, 6.656, 13.808], [4.642, 7.605, 19.63], [8.168, 7.592, 23.371], [2.917, 0.593, 23.37], [3.24, 5.844, 21.557], [1.944, 0.554, 19.559], [0.476, 7.596, 23.317], [7.512, 2.317, 18.018], [5.726, 4.093, 23.32], [0.519, 9.342, 21.36], [2.917, 4.093, 23.373], [1.768, 5.843, 22.945], [8.168, 0.593, 23.369], [7.021, 9.342, 22.946], [2.261, 9.485, 17.618], [1.769, 2.341, 22.945], [7.028, 5.844, 13.782], [0.517, 5.844, 21.359], [9.958, 9.316, 17.747], [0.884, 9.288, 19.181], [1.824, 7.415, 19.074], [3.24, 2.345, 21.556], [8.491, 9.343, 21.556], [8.488, 5.844, 21.555], [6.016, 5.91, 15.562], [5.946, 2.861, 14.33], [7.157, 7.392, 19.2], [9.858, 7.606, 19.728], [8.168, 4.095, 23.373], [5.767, 2.335, 21.363], [6.041, 9.305, 19.243], [0.516, 2.335, 21.361], [0.618, 5.852, 19.287], [7.142, 0.52, 19.514], [7.02, 2.342, 22.947], [8.637, 0.565, 18.042], [3.371, 0.57, 18.098], [8.705, 7.695, 17.96], [0.827, 2.327, 19.189], [8.685, 4.001, 17.974], [4.354, 4.095, 21.849], [6.002, 2.36, 19.336], [2.917, 7.593, 23.37], [5.768, 9.341, 21.363], [9.93, 0.617, 19.674], [9.605, 0.594, 21.844], [7.02, 5.843, 22.947], [3.24, 9.344, 21.556], [0.477, 4.095, 23.315], [4.355, 7.595, 21.846], [5.727, 0.595, 23.319], [0.476, 0.594, 23.317], [2.485, 5.874, 16.592], [6.553, 2.264, 16.112], [7.353, 4.249, 16.343], [9.605, 7.594, 21.844], [4.777, 10.351, 13.073], [2.452, 5.821, 14.36], [7.9, 0.815, 16.1], [7.402, 4.512, 11.246], [9.7, 5.829, 17.753], [5.094, 5.686, 17.506], [7.783, 7.132, 16.216], [2.25, 2.161, 17.647], [4.892, 9.62, 17.653], [7.387, 6.875, 10.79], [5.7, 4.333, 12.636], [8.897, 6.766, 14.326], [4.571, 5.132, 14.458], [3.361, 4.093, 17.616], [1.354, 1.62, 12.197], [5.403, 0.73, 15.216], [6.563, 9.359, 15.634], [0.388, 6.244, 11.69], [6.639, 0.936, 9.958], [3.549, 7.652, 17.491]]}, "notes_on_the_results": {"known_limit": "Where our DFT code holds a lanthanide's 4f shell in the core, it uses pslibrary's PAW files with an added f projector. That projector was set by agreement with VASP, so a repeat in VASP isn't wholly independent. "}, "run_times": ["melt and quench of 2 cells with the learned potential PET-MAD, 64 runs (164 atoms): 2,118 to 5,476 s each on 4 vCPUs (AMD EPYC, Intel Xeon).", "r²SCAN relaxation in VASP, 128 runs (164 atoms): 1,031 to 5,583 s each on 16 vCPUs (AMD EPYC, Intel Xeon).", "HSE06 single point in VASP, 4 runs (164 atoms): 1,487 to 2,239 s each on 16 vCPUs (AMD EPYC)."]}